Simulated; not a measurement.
{"formula": "Li4(BH4)(NH2)3", "space_group": "I2_13", "property": "elastic stiffness", "method": {"name": "r²SCAN, from the stresses under strains of about 1% with the atoms relaxed, at 0 K", "program": "dft", "known_error": "In our tests of r²SCAN on semiconductors and insulators without moments, the bulk modulus was typically 6% from the measured one (167 crystals), and the shear modulus 4%, mostly too high (57)."}, "notes": ["The constants are the independent ones, in Voigt's notation.", "The first three moduli are a polycrystal's, as Hill's means of Reuss's and Voigt's bounds, and they give the sound speeds and the Debye temperature. The hydrostatic bulk modulus is a single crystal's, in the limit of zero pressure. The minimum conductivity is Cahill's estimate of what vibrations alone would carry in the same solid fully disordered, at high temperature, and isn't the crystal's.", "An elastically stable crystal can still have unstable vibrations.", "The remaining notes are on the crystal's structure and ground state.", "The gap in r²SCAN is typically 20 to 30% too narrow, by our tests."], "caution": "The crystal's structure or ground state is in some doubt; see the notes after the results.", "values": {"bulk_modulus_GPa": 23.8, "shear_modulus_GPa": 12.3, "young_modulus_GPa": 31.5, "poisson_ratio": 0.28, "elastically_stable": true, "elastic_constants_GPa": {"C11": 36.2, "C12": 17.6, "C44": 14.9}, "density_g_per_cm3": 1.05, "hydrostatic_bulk_modulus_GPa": 23.8, "bulk_modulus_bounds_GPa": [23.8, 23.8], "shear_modulus_bounds_GPa": [12.0, 12.7], "universal_anisotropy_index": 0.29, "bulk_over_shear_modulus": 1.93, "young_moduli_along_x_y_z_GPa": [24.7, 24.7, 24.7], "linear_compressibilities_along_x_y_z_per_TPa": [14.0, 14.0, 14.0], "longitudinal_sound_speed_km_per_s": 6.19, "transverse_sound_speed_km_per_s": 3.43, "mean_sound_speed_km_per_s": 3.82, "debye_temperature_K": 569, "minimum_lattice_thermal_conductivity_W_per_m_K": 1.8}, "structure": {"cell": {"a": 10.472}, "sites": [["Li", "8a", 0.267, 0.267, 0.267], ["Li", "12b", 0.7304, 0, 0.25], ["Li", "12b", 0.9676, 0, 0.25], ["B", "8a", 0.1385, 0.1385, 0.1385], ["N", "24c", 0.1104, 0.3675, 0.8475], ["H", "8a", 0.0713, 0.0713, 0.0713], ["H", "24c", 0.0547, 0.4468, 0.8568], ["H", "24c", 0.0721, 0.3346, 0.3689], ["H", "24c", 0.1056, 0.1324, 0.2501]], "relaxed_in": "r²SCAN", "starting_structure": "a measured one from the Crystallography Open Database"}, "ground_state": {"method": "r²SCAN", "program": "dft", "energy_above_hull_meV_per_atom": 5, "magnetic_order": "none"}, "notes_on_the_results": {"notes": ["The remaining notes are on the crystal's structure and ground state.", "Its volume ends 6% smaller than in the measured structure from which it began, which is beyond the usual error."]}, "run_times": {"this_property": ["r²SCAN relaxation in a fixed cell for the elastic constants (72 atoms, 32 k-points, 5 steps): 4 s on one H100 GPU.", "r²SCAN relaxation in a fixed cell for the elastic constants, 2 runs (72 atoms, 32 k-points): 12 s (4 steps) and 36 s (5 steps) on 16 vCPUs (AMD EPYC).", "Together these used 13 vCPU-minutes and 4 s of an H100."]}}